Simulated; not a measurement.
{"formula": "Cs4PuCl6", "space_group": "Cmce", "property": "magnetic ground state among collinear orders", "method": {"name": "r²SCAN+U (U = 1 eV on Pu)", "program": "dft", "known_error": "Our tests don't give its error for the magnetic order of a compound of Np or Pu, and it can choose the wrong order, or give one to a crystal that really has none."}, "notes": ["The moments are spins alone, and a site's is that within a sphere whose radius is about 0.4 of its atom's shortest bond.", "The values with spin–orbit coupling rest on a further run, with no atom moved and the spins started along c. All the others leave it out. A small change in an actinide's spin doesn't show that the coupling matters little.", "In our tests, r²SCAN+U put plutonium's dihalides, Pu₂Cl₅ and Pu₂Br₅ 40 to 110 meV per atom below mixtures of the metal and the trihalide. That is doubtful, since a study of the phase diagram of Pu and PuCl₃ found no lower chloride (Los Alamos report LADC-5728).", "The moments on plutonium are the spins alone, without the orbital moment, which opposes the spin and is usually as large or larger. The real moments on plutonium, and their order, may be quite different, or they may vanish. With five 5f electrons plutonium's real moment is about 1 μB at most, and with six it is zero, so a larger spin here doesn't mean a larger real moment.", "The ground state's two gaps alone don't show whether spin–orbit coupling has inverted the bands.", "With spin–orbit coupling a gap in r²SCAN+U is usually too narrow, unless the bands are inverted, so it needn't be nearer the real one than the gap without."], "caution": "Some of these results are doubtful; see the notes after them.", "values": {"magnetic_order": "ferromagnetic", "kind_of_order_is_decided_in_this_method": false, "net_moment_μB_per_formula_unit": 6.0, "magnetisation_T": 0.16, "site_moments_μB": {"Pu": 5.5}, "with_spin_orbit": {"sizes_of_spin_moments_μB": {"Pu": 5.33}, "net_spin_moment_μB_per_formula_unit": 5.86}, "without_it_on_the_same_k_points": {"sizes_of_spin_moments_μB": {"Pu": 5.5}, "net_spin_moment_μB_per_formula_unit": 6.0}, "list_of_orders": [{"order": "spins opposed in half of the Pu–Pu pairs at 7.98 Å and half at 8.43 Å", "energy_meV_per_magnetic_atom": -0.1}, {"order": "spins opposed in none of the Pu–Pu pairs at 7.98 Å and all at 8.43 Å", "energy_meV_per_magnetic_atom": -0.1}, {"order": "parallel spins", "energy_meV_per_magnetic_atom": 0}, {"order": "spins opposed in all of the Pu–Pu pairs at 7.98 Å and none at 8.43 Å", "energy_meV_per_magnetic_atom": 0.4}]}, "structure": {"cell": {"a": 13.877, "b": 12.783, "c": 9.57}, "sites": [["Cs", "8e", 0.25, 0.1142, 0.25], ["Cs", "8f", 0, 0.1794, 0.6159], ["Pu", "4a", 0, 0, 0], ["Cl", "8f", 0, 0.0791, 0.2827], ["Cl", "16g", 0.1486, 0.1439, 0.9147]], "relaxed_in": "r²SCAN+U (U = 1 eV on Pu)", "starting_structure": "a calculated one from the Alexandria database"}, "ground_state": {"method": "r²SCAN+U", "program": "dft", "energy_above_hull_meV_per_atom": 5}, "notes_on_the_results": {"notes": ["By their coarse meshes of k-points, the list's energies can be several meV off.", "The crystal's relaxation moved far from the starting structure.", "The crystal's relaxation began in space group P4/mnc with 22 atoms in the primitive cell, and didn't keep that symmetry.", "The lowest calculated mixture of competing phases rests on the fitted energy of Pu, with which that metal's compounds can be off by 1 eV for each of its atoms. Alloys and other metal-rich compounds of Pu are left out in r²SCAN+U, and one of them might lower the mixture.", "The magnetic order is undecided, since the lowest states are too close to rank with confidence. One of them has opposed spins and no net moment, and the values are for another.", "This is the lowest state found from eight collinear starts. The list's distances and energies, per Pu, are from rougher runs with fewer k-points, on the structure relaxed from parallel spins. With the full k-points, and relaxed only where that promised a gain, the best other state lies 0.2 meV per Pu higher. The gap depends on the order: in r²SCAN+U and on the same k-points, another state, with opposed spins and no net moment, has a gap that is 0.06 eV wider. The list leaves out further states, from +2.7 up.", "The electrons with a U may settle in several states, and this is the lowest that a search found in this cell. The orbitals with a U have less symmetry than the starting structure, and the atoms were free to follow. An order of f orbitals can distort a crystal far more here than it really does."]}}